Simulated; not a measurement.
{"formula": "Rb2AgMnBr5", "space_group": "Cmc2_1", "property": "magnetic ground state among collinear orders", "method": {"name": "r²SCAN+U+rVV10 (U = 1.7 eV on Mn)", "program": "dft", "known_error": "On oxides and halides with a U in our tests, it told rightly whether a magnet has a net moment or is an antiferromagnet in 158 of 184, missed measured ordered moments by 0.3 μB on average, and gave an order to 10 of 11 that really have none. Its competing phases and elements may have used any of our builds. Put on one zero, their energies agreed within 0.13 meV per atom in nine of ten, but about one magnetic run in fifty ended in another state."}, "notes": ["The moments are spins alone, and a site's is that within a sphere whose radius is about 0.4 of its atom's shortest bond.", "In our tests on five chlorides and bromides, the gap in r²SCAN with a U was up to 1.5 eV too narrow."], "caution": "Some of these results are doubtful; see the notes after them.", "values": {"magnetic_order": "antiferromagnetic", "kind_of_order_is_decided_in_this_method": true, "net_moment_μB_per_formula_unit": 0.0, "site_moments_μB": {"Mn": [4.49, -4.49]}, "list_of_orders": [{"order": "the ground state's order (spins opposed in all of the Mn–Mn pairs at 4.42 Å, none at 7.44 Å and half at 9.19 Å)", "energy_meV_per_magnetic_atom": -9.1}, {"order": "spins opposed in all of the Mn–Mn pairs at 4.42 Å, half at 7.44 Å and half at 9.19 Å", "energy_meV_per_magnetic_atom": -8.9}, {"order": "spins opposed in all of the Mn–Mn pairs at 4.42 Å, all at 7.44 Å and half at 9.19 Å", "energy_meV_per_magnetic_atom": -8.8}, {"order": "spins opposed in none of the Mn–Mn pairs at 4.42 Å, all at 7.44 Å and all at 9.19 Å", "energy_meV_per_magnetic_atom": -0.3}, {"order": "parallel spins", "energy_meV_per_magnetic_atom": 0}]}, "structure": {"cell": {"a": 4.418, "b": 19.429, "c": 13.009}, "sites": [["Rb", "4a", 0, 0.1113, 0], ["Rb", "4a", 0, 0.1305, 0.3783], ["Ag", "4a", 0, 0.2282, 0.7047], ["Mn", "4a", 0, 0.4073, 0.1617], ["Br", "4a", 0, 0.0399, 0.7347], ["Br", "4a", 0, 0.314, 0.3267], ["Br", "4a", 0, 0.2941, 0.0527], ["Br", "4a", 0, 0.3634, 0.6901], ["Br", "4a", 0, 0.4788, 0.993]], "relaxed_in": "r²SCAN+U+rVV10 (U = 1.7 eV on Mn)", "starting_structure": "a calculated one from the Alexandria database"}, "ground_state": {"method": "r²SCAN+U+rVV10", "program": "dft", "energy_above_hull_meV_per_atom": 29}, "notes_on_the_results": {"notes": ["By their coarse meshes of k-points, the list's energies can be several meV off.", "The crystal's relaxation moved far from the starting structure.", "Spins are opposed in all of the Mn–Mn pairs at 4.42 Å.", "This is the lowest state found from 13 collinear starts. The list's distances and energies, per Mn, are from rougher runs with fewer k-points, on the structure relaxed from parallel spins. With the full k-points, and relaxed only where that promised a gain, this state lies 9.0 meV per Mn below parallel spins. Relaxing this order promised next to no gain, so its structure is the one to which the parallel start relaxed. The list leaves out further states, from −0.2 up."]}}